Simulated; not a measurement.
{"formula": "PdS2", "space_group": "Pbca", "property": "doping limits", "method": {"name": "r²SCAN+rVV10 supercells of the charged native defects, at one k-point, corrected for their size, and set against HSE06's band edges", "program": "VASP 6.6.1, with our DFT code for the band edges and the permittivity, and pydefect 0.10.1 for the correction", "known_error": "Where two crystals' limits differed by 0.75 eV or more, the one with the lower value had reached the higher measured carrier density in 26 of 26 p-type pairs, mostly against three oxides, and 36 of 47 n-type ones, and in wide gaps the limits can be too hopeful by 0.7 eV or more."}, "notes": ["A limit is the Fermi level at which the first of these native defects costs nothing, and says nothing of whether a dopant dissolves or is shallow."], "caution": "The crystal's structure or ground state is in some doubt; see the notes after the results.", "values": {"host_band_gap_eV": 0.86, "p_type_limit_above_valence_band_eV": null, "n_type_limit_below_conduction_band_eV": -0.1, "growth_for_these_limits": "the best for each doping"}, "structure": {"cell": {"a": 5.479, "b": 5.562, "c": 7.511}, "sites": [["Pd", "4a", 0, 0, 0], ["S", "8c", 0.1049, 0.1104, 0.4175]], "relaxed_in": "r²SCAN+rVV10", "starting_structure": "a measured one from the Crystallography Open Database"}, "ground_state": {"method": "r²SCAN+rVV10", "program": "our DFT code", "energy_above_hull_meV_per_atom": 0, "magnetic_order": "none"}, "notes_on_the_results": {"notes": ["The limits are from vacancies of Pd and S; the vacancy of a whole S₂ group; interstitial Pd and S; the antisites Pd on S and S on Pd. Net charges are in brackets, with any spin. The elements' usual charges are no guide here, so each is taken with its electrons paired at growing charges of both signs, up to one that is too great for it, and beyond 4 only as far as its ions' full charges lead. Unpaired electrons are tried where one of those states has a level for them. A listed state needn't be the defect's stable one anywhere in the gap, and at a high charge may include carriers that the host traps beside it. A defect that rebuilds its bonds in a way that wasn't calculated may cost less, which would make a limit too hopeful. No group was calculated as an interstitial. The supercell has 48 atoms, and its images lie 10.8 Å apart. There, at one mean-value k-point, away from Γ, VASP relaxed 64 defect structures with PBEsol, and then, with r²SCAN+rVV10, each defect's best at each charge that it held. A relaxation stops, often at its first step in the second functional, once it is predicted to gain under 4 meV more in the first or 8 meV in the second, and that gain is counted. One that runs out of steps may have up to 50 meV left. The size correction (after Kumagai and Oba) uses a static permittivity of 6.8 to 16.5 by axis. That permittivity may not be converged.", "Aligned by the mean electrostatic potential, HSE06's valence-band top lies 0.53 eV below r²SCAN+rVV10's, and its conduction-band bottom 0.26 eV above r²SCAN+rVV10's, whose gap is 0.07 eV with the supercell's settings. The chemical potentials are bounded by the crystal's competing phases, calculated in our DFT code with r²SCAN+rVV10 at 0 K. Any lower form of its own formula is ignored.", "p-type limit: none was found, since no native donor among these holds its charge.", "n-type limit: −0.10 eV, counted from the conduction-band bottom into the gap, and so inside the band. Only with the Fermi level there would the Pd vacancy (2−) cost nothing. By HSE06's edges that is too near the edge to tell whether n-type doping is hindered. This is in the growth that favours n-type doping most, with chemical potentials, counted from the elements at 0 K, of −0.85 eV for Pd and −0.09 eV for S, in equilibrium with solid PdS from the Materials Project.", "In that growth, with the Fermi level at the conduction-band bottom, the formation energies, in the order in which the acceptors would pin it, are 0.20 eV for the Pd vacancy (2−), 2.66 eV for the S vacancy (4−), 2.26 eV for the S vacancy (3−, spin 1/2), 3.12 eV for Pd on S (4−), 1.75 eV for S on Pd (2−), 1.81 eV for the S vacancy (2−), 4.94 eV for the S₂ vacancy (5−, spin 1/2), 3.17 eV for interstitial S (3−, spin 1/2), 4.30 eV for interstitial Pd (4−), 4.37 eV for the S₂ vacancy (4−), 2.25 eV for Pd on S (2−), 4.73 eV for interstitial S (4−), 2.40 eV for interstitial S (2−), 3.72 eV for interstitial Pd (3−, spin 1/2), 2.84 eV for interstitial Pd (2−, spin 1), 2.22 eV for interstitial Pd (−, spin 1/2) and 2.33 eV for interstitial S (−, spin 1/2). Where a defect costs more at a greater charge, by these energies it never takes that charge with the Fermi level in the gap. Around the Pd vacancy (2−), its 4 nearest S (at first 2.33 Å away) move by up to 0.2 Å outwards and 0.1 Å inwards.", "The Pd vacancy (2+), the Pd vacancy (+), the S vacancy (2+), the S vacancy (+), the S₂ vacancy (2+), the S₂ vacancy (+), interstitial Pd (2+), interstitial Pd (+), interstitial S (2+), interstitial S (+), Pd on S (2+), Pd on S (+), S on Pd (2+), S on Pd (+), the S₂ vacancy (2−) and Pd on S (−) are left out, since each doesn't hold that charge here, and takes electrons from the valence band or from distant atoms. The Pd vacancy (4−), the Pd vacancy (3−), S on Pd (4−) and S on Pd (3−) are left out, since each doesn't hold that charge here, and gives electrons to the conduction band or to distant atoms. Whether a defect holds a charge was tested only in PBEsol or r²SCAN, so a state that is left out might be held with the Fermi level between r²SCAN's band edge and HSE06's. The n-type limit lies beyond r²SCAN's own band edge, so such a state could pin the Fermi level sooner. A hole or an electron in a wide orbital that is made of a band's own states is taken to move with that band's edge from r²SCAN to HSE06. The formation energies above include that change, which is 0.26 eV for interstitial Pd (2−, spin 1), 0.52 eV for interstitial Pd (4−), 0.52 eV for interstitial Pd (3−, spin 1/2), 0.52 eV for interstitial S (4−), 0.26 eV for interstitial S (−, spin 1/2) and 0.26 eV for interstitial S (3−, spin 1/2).", "The remaining notes are on the crystal's structure and ground state.", "Learned potentials relaxed some other structures of this formula and put them higher, and DFT didn't calculate them, so one may still be lower.", "In r²SCAN+rVV10, a gap as narrow as this crystal's is often half the real one, or less."]}, "run_times": {"this_property": ["Our DFT code, r²SCAN single point, 2 runs (12 atoms): 6 s (36 k-points) and 14 s (200 k-points) on 4 vCPUs (Intel Xeon).", "Our DFT code, r²SCAN single point with band energies, 3 runs (12 atoms, 96 k-points): from 10 s (bands at 4 k-points) to 24 s (bands at 117 k-points) on 4 vCPUs (Intel Xeon 6975P-C), summing to 47 s.", "Our DFT code, r²SCAN single point with band energies (12 atoms, 96 k-points, bands at 16 k-points): 3 s on one H100 GPU.", "Our DFT code, HSE06 single point with band energies (12 atoms, 64 k-points, bands at 4 k-points): 50 s on 16 vCPUs (AMD EPYC).", "Our DFT code, HSE06 single point (12 atoms, 64 k-points): 26 s on 16 vCPUs (AMD EPYC).", "Our DFT code, r²SCAN DFPT Γ-point phonons, permittivity and Born charges with their ground state (12 atoms, 96 k-points, further k-points of its own for the field's response): 5 s on one H100 GPU.", "pydefect, finite-size charge corrections, 83 runs: 2 to 3 s each on 4 vCPUs (Intel Xeon), summing to 2.8 min.", "Its runs, timed or not, include those on the perfect crystal, and any on an element, but not those behind its hull of competing phases."]}}